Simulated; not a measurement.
{"material": "Er on CdZnTe₂(001)", "family": "semiconductors under one contact", "design": {"semiconductor": "CdZnTe2", "face": "(001)", "contact": "Er"}, "name": "Er on CdZnTe₂(001)", "semiconductor": "CdZnTe2", "semiconductor_face": "(001)", "contact": "Er", "contact_structure": "hcp", "contact_space_group": "P6_3/mmc", "spin": "none, so any magnetic order is left out", "terminating_element": null, "segregated_element": null, "method": "Periodic cells of alternating semiconductor and contact, each with two interfaces and its own orientation of the contact, which takes the strain. The learned potential PET-MAD chose each cell's endings and arrangement. Our DFT code then relaxed all but the semiconductor's middle in r²SCAN (PAW, 480 eV). A barrier joins r²SCAN's Fermi level to the bulk's HSE06 band edges through the electrostatic potential in that middle, with spin–orbit coupling in the valence edge. It and the interface energy are means of the cell's two interfaces. The interface energy is against the bulk semiconductor and the strained contact, whose strain energy is the learned potential's, at the chemical potentials given, which are in the middle of any range that is left free, and against the pure element for any added atoms. That with no reservoir has each cell at the potentials that favour it least, of those that the two crystals allow with the difference between the two mixed elements held as given. A relaxation has settled once its forces are under 0.12 eV/Å and the next step promises under 0.03 eV, or once they are under 0.35 eV/Å and two steps have gained under 0.03 eV.", "check_against_measurements": {"summary": "The calculated electron barriers were compared with 84 published values, for cleanly laid metals and a few silicides on 16 semiconductors, and their difference between two semiconductors under one contact was 0.42 eV off (root mean square), or 0.38 eV without two partly finished cases. Diamond, SiC, GaN and ZnO were then set aside, as their barriers had been 0.6 to 1.2 eV off in separate checks of changing the contact, and on the other eleven it was 0.30 eV off, against 0.58 eV for predicting none, with barriers that were 0.16 eV too low on average, and nearly 0.4 eV on ZnS, ZnTe and CdTe. The difference between two contacts on one III–V crystal was worse than predicting none, and so was that between two nitrides or other such compounds on Si or Ge. On Ge, counting a later comparison, six of the seven contacts that were calculated under 0.35 eV measure 0.49 to 0.60. The ordered alloys, InAs, GaSb, AlSb, AlP, BP, BAs, BeTe, CdSe, the polar faces of CdS, compound contacts on any of these but Si and Ge, hole barriers, interface energies and the effect of changing the face are unchecked.", "properties": {"electron barrier": {"bar": "missed, with an error in a change of 0.42 eV, against a bar of 0.40 and 1.50 for predicting no change, once two partly finished cases are counted", "least_change_taken_as_resolved": "0.45 eV"}}, "failed": {"a barrier's change between two contacts on one III–V crystal": "an error in a change of 0.22 eV, against a bar of 0.40 and 0.17 for predicting no change", "a barrier's change between two nitrides or other such compounds on Si or Ge": "an error in a change of 0.36 eV, against a bar of 0.40 and 0.26 for predicting no change"}}, "known_limit": "Where our DFT code holds a lanthanide's 4f shell in the core, it uses pslibrary's PAW files with an added f projector. That projector was set by agreement with VASP, so a repeat in VASP isn't wholly independent.", "notes": ["the 4f electrons of Er are held in the core, as for a trivalent atom", "every interface is clean and at 0 K; the search lets the outer 3 to 4 Å of each crystal mix, which for a reactive metal can take up most or all of the contact, as that may be only 11 Å thick", "the search is short and can miss the lowest arrangement, and the barriers have no image lowering or band bending", "the k-mesh is shifted to leave out the zone's centre, so states at a band's very edge aren't sampled; a negative barrier means that the Fermi level lies in the band, and its size is rough", "VASP supplied the band edges' small steps from the k-mesh to the true extrema, and the spin–orbit shift", "the learned potential was given Y in place of Er", "the two mixed elements' chemical potentials differ as the energies of formation of CdTe and ZnTe do, or as nearly as the contact allows", "CdZnTe₂ is an ordered crystal, which stands for the alloy with equal parts", "a parent compound's calculated gap is 0.2 to 0.4 eV too narrow, so this crystal's is probably narrower than the real alloy's"], "caution": "Some of these results are doubtful; see the notes after them.", "electron_barrier_eV": 0.28, "hole_barrier_eV": 1.2, "hse06_band_gap_eV": 1.48, "interface_energy_J_per_m2": -1.92, "interface_energy_with_no_reservoir_J_per_m2": -1.4, "values_are": "means over the cells", "cells_without_a_result": 0, "barrier_standard_error_eV": 0.14, "barrier_standard_error_is": "from the 0.14 eV by which such a contact's cells usually scatter", "chemical_potentials_against_the_elements_eV": {"Cd": -0.56, "Zn": -0.56, "Te": -0.56, "Er": 0.0}, "cells": [{"contact_face": "(0001)", "contact_strains_percent": [5.8, 1.8], "area_angstrom2": 59.9, "formula": "Cd12Er24Te31Zn12", "electron_barrier_eV": 0.28, "hole_barrier_eV": 1.2, "interface_energy_J_per_m2": -1.92, "k_mesh": [4, 4, 1], "largest_force_eV_per_angstrom": 0.066, "relaxation_settled": true, "thickest_mixed_layer_angstrom": 6.1, "contact_atoms": 24, "contact_atoms_over_3.6_angstrom_from_the_semiconductors": 2, "structure_from_the_learned_potential": {"lattice_angstrom": [[4.468, 4.468, 0.0], [-8.936, 4.468, 0.0], [0.682, 1.065, 41.504]], "species": ["Er", "Er", "Er", "Er", "Er", "Te", "Te", "Te", "Er", "Er", "Er", "Te", "Te", "Cd", "Er", "Cd", "Er", "Cd", "Te", "Te", "Te", "Zn", "Zn", "Zn", "Te", "Te", "Te", "Cd", "Cd", "Cd", "Te", "Te", "Te", "Zn", "Zn", "Zn", "Te", "Te", "Te", "Cd", "Cd", "Cd", "Te", "Te", "Te", "Zn", "Zn", "Zn", "Te", "Te", "Te", "Cd", "Cd", "Cd", "Te", "Te", "Te", "Zn", "Zn", "Zn", "Er", "Er", "Te", "Te", "Er", "Er", "Te", "Te", "Er", "Er", "Er", "Er", "Er", "Te", "Er", "Er", "Er", "Er", "Er"], "cartesian_positions_angstrom": [[0.455, 3.121, -18.32], [-5.73, 5.222, -18.212], [-2.145, 5.641, -18.125], [-4.446, 8.453, -17.897], [-2.975, 2.202, -17.942], [-0.761, 1.493, -15.809], [-0.093, 5.151, -15.762], [-4.036, 6.182, -15.522], [-5.806, 3.482, -15.144], [1.985, 2.865, -15.041], [-2.291, 3.599, -14.164], [-6.87, 5.094, -12.792], [2.726, 4.621, -12.625], [-0.642, 6.407, -12.563], [-4.137, 6.751, -12.49], [0.116, 3.095, -12.33], [-2.086, 4.317, -10.291], [2.541, 4.163, -9.828], [0.151, 6.635, -9.477], [-4.12, 6.49, -9.471], [0.188, 2.399, -9.378], [-4.536, 4.346, -7.877], [0.042, 0.0, -7.926], [0.033, 4.54, -7.757], [-6.702, 4.468, -6.376], [2.234, 4.468, -6.376], [-2.234, 4.468, -6.376], [-2.234, 6.702, -4.653], [-6.702, 6.702, -4.653], [-2.234, 2.234, -4.653], [-4.468, 2.234, -2.929], [-4.468, 6.702, -2.929], [0.0, 2.234, -2.929], [-4.468, 4.468, -1.464], [0.0, 0.0, -1.464], [0.0, 4.468, -1.464], [-6.702, 4.468, 0.0], [2.234, 4.468, 0.0], [-2.234, 4.468, 0.0], [-2.234, 6.702, 1.724], [-6.702, 6.702, 1.724], [-2.234, 2.234, 1.724], [-4.468, 2.234, 3.447], [-4.468, 6.702, 3.447], [0.0, 2.234, 3.447], [-4.468, 4.468, 4.912], [0.0, 0.0, 4.912], [0.0, 4.468, 4.912], [-6.702, 4.468, 6.376], [2.234, 4.468, 6.376], [-2.234, 4.468, 6.376], [-2.261, 6.685, 8.062], [-6.751, 6.693, 8.111], [-2.134, 2.238, 8.051], [0.048, 6.789, 9.678], [-4.502, 6.541, 9.884], [-0.022, 2.484, 9.99], [-7.673, 4.126, 11.414], [1.114, 5.653, 11.887], [-0.84, 0.815, 12.101], [2.285, 2.561, 12.003], [-4.632, 3.995, 12.136], [-2.525, 6.159, 12.914], [-0.229, 2.977, 13.957], [-7.766, 4.405, 14.349], [2.007, 5.33, 14.695], [-4.467, 3.199, 15.248], [-5.757, 6.835, 15.174], [-1.815, 5.043, 15.608], [0.468, 2.617, 17.032], [-6.003, 4.552, 17.619], [3.806, 3.954, 17.719], [-2.934, 2.34, 17.909], [-3.154, 5.756, 18.254], [1.877, 2.228, 20.333], [-3.273, 7.699, 20.679], [-0.686, 4.93, 20.123], [-1.489, 1.317, 20.774], [-4.251, 4.002, 20.787]]}, "structure_relaxed_in_r2scan": {"lattice_angstrom": [[4.468, 4.468, 0.0], [-8.936, 4.468, 0.0], [0.711, 1.159, 41.159]], "species": ["Er", "Er", "Er", "Er", "Er", "Te", "Te", "Te", "Er", "Er", "Er", "Te", "Te", "Cd", "Er", "Cd", "Er", "Cd", "Te", "Te", "Te", "Zn", "Zn", "Zn", "Te", "Te", "Te", "Cd", "Cd", "Cd", "Te", "Te", "Te", "Zn", "Zn", "Zn", "Te", "Te", "Te", "Cd", "Cd", "Cd", "Te", "Te", "Te", "Zn", "Zn", "Zn", "Te", "Te", "Te", "Cd", "Cd", "Cd", "Te", "Te", "Te", "Zn", "Zn", "Zn", "Er", "Er", "Te", "Te", "Er", "Er", "Te", "Te", "Er", "Er", "Er", "Er", "Er", "Te", "Er", "Er", "Er", "Er", "Er"], "cartesian_positions_angstrom": [[0.498, 3.124, -18.208], [-5.585, 5.196, -18.143], [-2.096, 5.679, -18.013], [-4.272, 8.446, -17.826], [-2.912, 2.255, -17.969], [-0.742, 1.512, -15.811], [0.046, 5.197, -15.763], [-4.003, 6.228, -15.503], [-5.723, 3.433, -15.169], [1.998, 2.761, -15.068], [-2.18, 3.778, -14.342], [-6.795, 5.0, -12.807], [2.688, 4.445, -12.638], [-0.339, 6.788, -12.467], [-4.105, 6.787, -12.52], [0.054, 2.717, -12.46], [-2.066, 4.035, -10.624], [2.728, 3.852, -9.829], [0.243, 6.628, -9.519], [-3.787, 6.264, -9.628], [0.184, 2.459, -9.378], [-4.519, 4.333, -7.927], [-0.031, 0.055, -8.016], [0.033, 4.551, -7.774], [-6.702, 4.468, -6.376], [2.234, 4.468, -6.376], [-2.234, 4.468, -6.376], [-2.234, 6.702, -4.653], [-6.702, 6.702, -4.653], [-2.234, 2.234, -4.653], [-4.468, 2.234, -2.929], [-4.468, 6.702, -2.929], [0.0, 2.234, -2.929], [-4.468, 4.468, -1.464], [0.0, 0.0, -1.464], [0.0, 4.468, -1.464], [-6.702, 4.468, 0.0], [2.234, 4.468, 0.0], [-2.234, 4.468, 0.0], [-2.234, 6.702, 1.724], [-6.702, 6.702, 1.724], [-2.234, 2.234, 1.724], [-4.468, 2.234, 3.447], [-4.468, 6.702, 3.447], [0.0, 2.234, 3.447], [-4.468, 4.468, 4.912], [0.0, 0.0, 4.912], [0.0, 4.468, 4.912], [-6.702, 4.468, 6.376], [2.234, 4.468, 6.376], [-2.234, 4.468, 6.376], [-2.266, 6.693, 8.096], [-6.74, 6.693, 8.15], [-2.227, 2.239, 8.09], [0.007, 6.754, 9.764], [-4.504, 6.607, 9.945], [-0.053, 2.404, 9.961], [-7.543, 4.113, 11.475], [1.172, 5.727, 11.984], [-0.792, 0.695, 12.077], [2.192, 2.525, 11.971], [-4.59, 3.97, 12.236], [-2.548, 6.143, 13.006], [-0.206, 2.932, 13.928], [-7.809, 4.362, 14.382], [2.04, 5.317, 14.71], [-4.43, 3.228, 15.255], [-5.828, 6.819, 15.093], [-1.629, 4.989, 15.576], [0.456, 2.526, 16.989], [-5.998, 4.639, 17.567], [3.774, 3.872, 17.645], [-2.97, 2.258, 17.809], [-3.04, 5.758, 18.113], [1.906, 2.322, 20.219], [-3.197, 7.805, 20.473], [-0.663, 4.951, 20.049], [-1.378, 1.368, 20.561], [-4.235, 4.067, 20.534]]}}], "notes_on_the_results": {"notes": ["in cell 1 the two interfaces together are rich in the semiconductor's anions, as the search could choose among a face's endings and add atoms; a real contact with fewer to draw on could have another barrier", "in its cell the two crystals have mixed, so the interface isn't abrupt: the barrier there is that of the mixed layer found, and not of the contact's own crystal and face, and the interface energy includes the heat of that reaction, as far as this thin cell and short search let it go", "the search could add or remove atoms at the chemical potentials given, as if from a reservoir, and the interface energy includes what that gained; had the two crystals been their only source, with pure elements left over or the alloy's proportions shifted, the same cells would give −1.40 J/m², or less if those elements reacted in turn", "the learned potential has this contact's own cell up to 4% from r²SCAN's, so its choice of cells, and the strain energy that the interface energy rests on, are less sure", "along (001) this ordered alloy is a stack of pure planes, and the search tried only three of each face's four endings, so which parent compound's layer meets the contact, and a surplus of up to a plane, may come from that limit or from only a slight preference"]}, "run_times": ["structure search with the learned potential PET-MAD, 2 runs (79 to 128 atoms): 389 to 498 s each on 16 vCPUs (AMD EPYC).", "r²SCAN relaxation in our DFT code (79 atoms): 108 s on 16 vCPUs (AMD EPYC).", "r²SCAN single point in our DFT code (79 atoms): 395 s on 16 vCPUs (AMD EPYC)."]}